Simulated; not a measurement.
{"formula": "Zn2(PO4)(OH)", "space_group": "Pnnm", "property": "effective masses", "method": {"name": "r²SCAN without spin–orbit coupling or phonons, as the bare bands' conductivity masses, averaged over each edge's carriers at 300 K", "program": "The DFT code and BoltzTraP2 26.3.1", "known_error": "In our tests against HSE06 with spin–orbit coupling, r²SCAN's mean masses were 8% off for the electrons of 12 semiconductors and 13% off for the holes of nine, which were mostly too light."}, "notes": ["A carrier's mass is the harmonic mean over directions.", "The distance to the next band is the least at one k-point, among the states within 0.1 eV of the edge.", "Coordinates of k are in the reciprocal axes of the conventional cell.", "The remaining notes are on the crystal's structure and ground state.", "A measured crystal that otherwise matches it is reported with a distortion to a lower symmetry, which the calculated one lacks.", "A real form can lie above another if it is made at high pressure or temperature. DFT can also misrank two forms, as r²SCAN puts rutile above anatase, and hcp Co above bcc.", "The gap in r²SCAN is typically 20 to 30% too narrow, by our tests."], "caution": "The crystal's structure or ground state is in some doubt; see the notes after the results.", "values": {"electron_mass_mₑ": 0.43, "electron_masses_by_direction_mₑ": {"along c": 0.42, "along b": 0.42, "along a": 0.47}, "electron_density_of_states_mass_mₑ": 0.43, "effective_density_of_conduction_states_at_300_K_per_cm3": 7e+18, "conduction_bottom_at": "Γ", "distance_to_the_next_conduction_band_eV": 2.03, "hole_mass_mₑ": 2.5, "hole_masses_by_direction_mₑ": {"along b": 1.8, "along c": 2.1, "along a": 5.6}, "hole_density_of_states_mass_mₑ": 4.4, "effective_density_of_valence_states_at_300_K_per_cm3": 2.3e+20, "valence_top_at": "zone-boundary point k = (0, 0.5, 0.5)", "distance_to_the_next_valence_band_eV": 0.0}, "structure": {"cell": {"a": 8.059, "b": 8.303, "c": 5.962}, "sites": [["Zn", "4e", 0, 0, 0.2473], ["Zn", "4g", 0.1368, 0.3641, 0], ["H", "4g", 0.2259, 0.0812, 0], ["P", "4g", 0.2498, 0.7408, 0], ["O", "4g", 0.113, 0.6098, 0], ["O", "4g", 0.1149, 0.125, 0], ["O", "4g", 0.4178, 0.6491, 0], ["O", "8h", 0.232, 0.849, 0.2092]], "relaxed_in": "r²SCAN", "starting_structure": "a measured one from the Crystallography Open Database"}, "ground_state": {"method": "r²SCAN", "program": "dft", "energy_above_hull_meV_per_atom": 7, "magnetic_order": "none"}, "notes_on_the_results": {"notes": ["Two bands meet at the valence top, to within 5 meV.", "The remaining notes are on the crystal's structure and ground state.", "The crystal's relaxation began in space group P2_12_12 with 36 atoms in the primitive cell, and ended within 0.03 Å of the higher symmetry of space group Pnnm.", "The crystal lies 7 meV per atom above another structure of this formula, a measured one (COD 9009553) in space group P-1."]}, "run_times": {"this_property": ["r²SCAN single point with band energies, 6 runs (36 atoms, 24 k-points): from 23 s (bands at 35 k-points) to 2.3 min (bands at 320 k-points) on 16 vCPUs (AMD EPYC), summing to 7.1 min.", "BoltzTraP2, band interpolation and Boltzmann transport (36 atoms, 5 bands, 499 irreducible k-points): 11 s on 4 vCPUs (AMD EPYC).", "Together these used 1.9 vCPU-hours."]}}